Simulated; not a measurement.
{"formula": "InAlP2", "space_group": "P-4m2", "property": "Seebeck coefficient against doping and temperature", "of": {"carriers": "holes"}, "method": {"name": "Boltzmann equation at a constant relaxation time, on HSE06's bands with spin–orbit coupling, as our own script fitted them to its levels and r²SCAN's", "program": "The DFT code and BoltzTraP2 26.3.1"}, "notes": ["BoltzTraP2 interpolated the bands from 338 k-points that symmetry leaves distinct, and misses further points near the edges by about 2 meV.", "Each mass is that of one parabolic band with as many holes and the same conductivity or Seebeck coefficient.", "The values without an axis are for grains of all orientations side by side.", "While one sign of carrier conducts, the coefficient depends on how the relaxation time changes with energy, and not on its length. The second set of values has scattering in proportion to the density of states, which in doped crystals missed measurements by more, nearly always falling short, and sometimes had the wrong sign.", "Doping only moves the Fermi level in the static crystal's bands, which is crude at 10²¹ per cm³. Phonon drag and polarons are left out, and whether the crystal can be so doped or so heated isn't calculated.", "The remaining notes are on the crystal's structure and ground state.", "The gap in r²SCAN is typically 20 to 30% too narrow, by our tests."], "caution": "Some of these results are doubtful; see the notes after them.", "values": {"net_doping_per_cm3": [1e+18, 1e+19, 1e+20, 1e+21], "seebeck_coefficient_microvolt_per_K": {"300 K": [473, 285, 129, 50], "600 K": [599, 403, 220, 96], "900 K": [674, 477, 287, 135]}, "seebeck_coefficient_with_scattering_by_density_of_states_microvolt_per_K": {"300 K": [353, 178, 72, 23], "600 K": [493, 300, 134, 44], "900 K": [570, 374, 191, 68]}, "seebeck_coefficient_by_axis_microvolt_per_K": {"a": {"300 K": [474, 286, 131, 47], "600 K": [598, 402, 218, 93], "900 K": [672, 474, 284, 133]}, "c": {"300 K": [473, 283, 126, 57], "600 K": [602, 405, 225, 103], "900 K": [681, 484, 294, 139]}}, "conductivity_over_relaxation_time_1e18_per_ohm_m_s": {"300 K": [0.057, 0.56, 5.3, 43], "600 K": [0.051, 0.51, 4.9, 43], "900 K": [0.047, 0.47, 4.6, 42]}, "conductivity_over_relaxation_time_by_axis_1e18_per_ohm_m_s": {"a": {"300 K": [0.061, 0.6, 5.7, 44], "600 K": [0.055, 0.55, 5.3, 44], "900 K": [0.05, 0.5, 4.9, 43]}, "c": {"300 K": [0.05, 0.49, 4.5, 40], "600 K": [0.044, 0.44, 4.3, 40], "900 K": [0.042, 0.42, 4.1, 40]}}, "fermi_level_below_the_valence_band_top_eV": {"300 K": [-0.06, 0.0, 0.09, 0.29], "600 K": [-0.2, -0.08, 0.05, 0.28], "900 K": [-0.38, -0.2, -0.01, 0.26]}, "conductivity_mass_in_electron_masses": {"300 K": [0.49, 0.5, 0.53, 0.66], "600 K": [0.55, 0.55, 0.57, 0.66], "900 K": [0.6, 0.6, 0.61, 0.67]}, "seebeck_mass_in_electron_masses": {"300 K": [0.86, 0.91, 1.1, 1.7], "600 K": [1.1, 1.1, 1.2, 1.7], "900 K": [1.4, 1.4, 1.4, 1.8]}, "highest_power_factor_over_relaxation_time_1e10_W_per_m_K2_s": {"300 K": 11, "600 K": 39, "900 K": 76}, "doping_at_that_power_factor_per_cm3": {"300 K": 1e+21, "600 K": 1e+21, "900 K": 1e+21}, "seebeck_coefficient_at_that_power_factor_microvolt_per_K": {"300 K": 50, "600 K": 96, "900 K": 135}, "with_a_coefficient_of_at_least_100_microvolt_per_K": {"highest_power_factor_over_relaxation_time_1e10_W_per_m_K2_s": {"300 K": 9.0, "600 K": 39}, "doping_at_that_power_factor_per_cm3": {"300 K": 2e+20, "600 K": 9e+20}, "seebeck_coefficient_at_that_power_factor_microvolt_per_K": {"300 K": 107, "600 K": 100}}, "gap_of_these_bands_eV": 2.21}, "structure": {"cell": {"a": 4.017, "c": 5.693}, "sites": [["In", "1a", 0, 0, 0], ["Al", "1c", 0.5, 0.5, 0.5], ["P", "2g", 0, 0.5, 0.2725]], "relaxed_in": "r²SCAN", "starting_structure": "a calculated one, made by putting other elements into a structure from the Materials Project or the Crystallography Open Database and relaxing it with the learned potential PET-OMat"}, "ground_state": {"method": "r²SCAN", "program": "dft", "energy_above_hull_meV_per_atom": 14, "magnetic_order": "none"}, "notes_on_the_results": {"notes": ["The bands are r²SCAN's, corrected by a fit to HSE06's own levels at 63 k-points. Near the edges the fit misses a point that is left out of it by about 5 meV, on average.", "The bands have a gap of 2.21 eV, against a gap of 1.86 eV in r²SCAN with spin–orbit coupling.", "Within 0.3 eV of their top, the valence bands have maxima at Γ (one valley) and at Γ (one valley, 0.06 eV lower).", "The highest power factor is sought among the dopings of 10¹⁷ to 10²¹ per cm³ that give the coefficient the carriers' own sign, and leave the Fermi level within 0.5 eV of the gap. At 300, 600 and 900 K it is still rising at one of those limits. At 300 and 600 K its coefficient is under 100 μV/K in size, so the carriers' own conduction of heat would leave a poor thermoelectric.", "The remaining notes are on the crystal's structure and ground state.", "Another structure of this formula, one from Alexandria in space group I-42d, lies 14 meV per atom below the crystal."], "on_the_method": {"known_error": "In our only tests with gaps over 1 eV in r²SCAN, on three oxides and TiCoSb, whose gaps reach 2.2 eV, it fell short of all 14 measured coefficients, typically by a third."}}, "run_times": {"this_property": ["r²SCAN+SOC single point with band energies, 3 runs (4 atoms, 96 k-points): from 10 s (bands at 15 k-points) to 16 s (bands at 50 k-points) on 4 vCPUs (AMD EPYC), summing to 37 s.", "r²SCAN+SOC single point with band energies, 2 runs (4 atoms, 96 k-points): 13 s (bands at 200 k-points) and 14 s (bands at 157 k-points) on 16 vCPUs (AMD EPYC).", "Gaussian-process model of a hybrid's correction to the bands, 3 runs: 2 to 3 s each on 4 vCPUs (AMD EPYC), summing to 8 s.", "HSE06+SOC single point with band energies, 2 runs (4 atoms, 64 k-points, light settings): 41 s (bands at 20 k-points) and 47 s (bands at 28 k-points) on 16 vCPUs (AMD EPYC).", "BoltzTraP2, band interpolation and Boltzmann transport (4 atoms, 12 bands, 338 irreducible k-points): 19 s on 4 vCPUs (AMD EPYC).", "BoltzTraP2, band interpolation and search for valleys (4 atoms, 12 bands, 338 irreducible k-points): 20 s on 4 vCPUs (AMD EPYC).", "Together these used 36 vCPU-minutes."]}}